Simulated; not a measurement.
{"formula": "CaMg2Zn9", "space_group": "R-3m", "property": "electric field gradients and quadrupole couplings", "method": {"name": "r²SCAN", "program": "dft", "known_error": "In our tests on 74 crystals, 83 quadrupole couplings of various elements lay typically 10% from the measured ones, and within 25% four times in five, though small ones can be far off."}, "notes": ["The gradients are for atoms at rest. Vzz is the tensor's principal value of largest size. A coupling is the size of eQVzz/h, for the isotope's tabulated quadrupole moment Q (Stone, IAEA, INDC(NDS)-0833, 2021). A site's number counts its element's sites in the structure's order."], "caution": "Some of these results are doubtful; see the notes after them.", "structure": {"cell": {"a": 5.225, "c": 25.062}, "sites": [["Ca", "3a", 0, 0, 0], ["Mg", "6c", 0, 0, 0.1422], ["Zn", "3b", 0, 0, 0.5], ["Zn", "6c", 0, 0, 0.3335], ["Zn", "18h", 0.1646, 0.8354, 0.2485]], "relaxed_in": "r²SCAN", "starting_structure": "a calculated one from the Alexandria database"}, "values": {"sites": {"Ca": {"Vzz_1e21_V_per_m2": 1.12, "asymmetry": 0.0, "isotope": "43Ca", "quadrupole_coupling_size_MHz": 1.11, "highest_NQR_line_MHz": 0.237}, "Mg": {"Vzz_1e21_V_per_m2": 0.1, "asymmetry": 0.0, "isotope": "25Mg", "quadrupole_coupling_size_MHz": 0.492, "highest_NQR_line_MHz": 0.148}, "Zn1": {"Vzz_1e21_V_per_m2": -3.69, "asymmetry": 0.0, "Vzz_axis": "along c", "isotope": "67Zn", "quadrupole_coupling_size_MHz": 10.9, "highest_NQR_line_MHz": 3.27}, "Zn2": {"Vzz_1e21_V_per_m2": -2.35, "asymmetry": 0.0, "Vzz_axis": "along c", "isotope": "67Zn", "quadrupole_coupling_size_MHz": 6.94, "highest_NQR_line_MHz": 2.08}, "Zn3": {"Vzz_1e21_V_per_m2": -0.86, "asymmetry": 0.12, "Vzz_axis": "at 12° to its shortest bond (to Zn)", "isotope": "67Zn", "quadrupole_coupling_size_MHz": 2.53, "highest_NQR_line_MHz": 0.757}}}, "ground_state": {"method": "r²SCAN", "program": "dft", "energy_above_hull_meV_per_atom": 0, "magnetic_order": "none"}, "notes_on_the_results": {"notes": ["At Zn3, a coarser mesh of k-points changes the gradient by 17%.", "At Ca and Mg, a coarser mesh of k-points may change the gradient by up to a quarter, or by 0.04 × 10²¹ V/m² where it is small."]}, "run_times": {"this_property": ["r²SCAN single point with electric field gradients (12 atoms, 1,323 k-points): 14 s on 16 vCPUs (AMD EPYC).", "r²SCAN single point with electric field gradients (12 atoms, 500 k-points): 22 s on 4 vCPUs (AMD EPYC).", "Together these used 5.2 vCPU-minutes."]}}